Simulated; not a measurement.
{"formula": "La3CuSiSe7", "space_group": "P6_3", "property": "point defect", "of": {"defect": "N on Se's site", "site": ["Se", "6c", 0.1079, 0.5837, 0.7292]}, "method": {"name": "r²SCAN+rVV10 supercell at one k-point, searched from several starting structures in PBEsol, corrected for its size, and set against HSE06's band edges", "program": "VASP 6.6.1, with our DFT code for the band edges and the permittivity, and pydefect 0.10.1 for the correction", "known_error": "Twenty-four acceptors' levels were 0.26 eV from measured ones on average, and mostly too deep, and localised holes were up to 0.8 eV too deep; formation energies were 0.5 eV off for Schottky and Frenkel pairs, nearly all in halides, and a like calculation of neutral oxygen vacancies was 0.8 eV off."}, "notes": ["N₂ is taken as no richer than at 1000 K and 1 bar, and all else is at 0 K.", "Only the nearest neighbours are listed, so longer bonds may be left out.", "The remaining notes are on the crystal's structure and ground state.", "r²SCAN+rVV10 puts Cu's and Ag's filled d levels too high, so such a compound's gap is typically 0.6 to 1.1 eV too narrow, and can close."], "caution": "Some of these results are doubtful; see the notes after them.", "structure": {"cell": {"a": 10.713, "c": 6.099}, "sites": [["La", "6c", 0.1281, 0.3565, 0], ["Cu", "2a", 0, 0, 0.4748], ["Si", "2b", "1/3", "2/3", 0.5874], ["Se", "2b", "1/3", "2/3", 0.2191], ["Se", "6c", 0.0899, 0.2516, 0.4855], ["Se", "6c", 0.1079, 0.5837, 0.7292]], "relaxed_in": "r²SCAN+rVV10", "starting_structure": "a calculated one from the Materials Project"}, "values": {"host_band_gap_eV": 2.27, "stable_charges": [0, -1], "further_charges_may_be_stable": true, "transition_levels": [{"charges": "0/-1", "above_valence_band_eV": 0.5, "below_conduction_band_eV": 1.77, "kind": "hole localised at the defect"}], "formation_energy_with_fermi_level_at_valence_band_top_eV": {"+1": 3.0, "0": 2.93, "-1": 3.43}, "formation_energy_with_fermi_level_in_mid_gap_eV": 2.29, "growth_for_these_energies": {"favours_the_defect": "most", "chemical_potentials_from_elements_at_0_K_eV": {"N": -1.3, "Se": -0.52}, "in_equilibrium_with": ["solid LaCuSe₂ from the Materials Project", "solid La₂Se₃ (structure by analogy)", "solid La₁₀Se₁₉ from the Materials Project", "solid Si₃N₄ from the Materials Project"]}, "unpaired_electrons": {"0": 1, "-1": 0}}, "ground_state": {"method": "r²SCAN+rVV10", "program": "our DFT code", "energy_above_hull_meV_per_atom": 0, "magnetic_order": "none"}, "notes_on_the_results": {"notes": ["Charges from +1 to −1 were calculated, in a supercell of 48 atoms whose images lie 10.7 Å apart. There, at one mean-value k-point, away from Γ, VASP relaxed twelve defect structures with PBEsol, and then, with r²SCAN+rVV10, the best at each charge that the defect held. A relaxation stops, often at its first step in the second functional, once it is predicted to gain under 4 meV more in the first or 8 meV in the second, and that gain is counted. One that runs out of steps may have up to 50 meV left. The size correction (after Kumagai and Oba) uses a static permittivity of 14.6 to 15.7 by axis. Of three sites it is on the one that is lowest at a charge of −1, by 0.24 and 1.03 eV in PBEsol. Its other charges were started only there, and on another site its levels may differ.", "Aligned by the mean electrostatic potential, HSE06's valence-band top lies 0.35 eV below r²SCAN+rVV10's, and its conduction-band bottom 0.16 eV above r²SCAN+rVV10's, whose gap is 1.77 eV with the supercell's settings. Unless it is said below, a deep level stays put while those edges move, so its depth changes by that edge's shift.", "At the level (0/−1) the hole is localised on a single Cu (one with 3 Se neighbours). Its energy is taken from the orbital that it empties, in the distorted cell with that orbital filled, since r²SCAN would spread it out, and moves with the valence-band top from r²SCAN to HSE06. In our tests holes that spread this far over their neighbours came out 0.2 to 0.3 eV too deep in a cell of the usual size. It isn't known whether the defect can turn positive, since no starting structure put a second hole into the first one's distortion.", "At a charge of −1, it has 1 Si at 1.68 Å and 2 La at 2.42 to 2.47 Å, where Se had 1 Si at 2.29 Å and 3 La at 3.04 to 3.22 Å (of which 1 La is now 3.87 Å away), and lies 0.7 Å off the site. At a charge of 0 the defect has the localised hole. 45% of its orbital is on one Cu, with 29% in all on three Se nearby. The Cu's 3 bonds to Se, of 2.35 to 2.39 Å, change by between −0.05 and +0.01 Å.", "At a charge of +1 it or the atoms near it can rearrange, but the best such structure that was found misses being stable by 0.07 eV where it comes nearest: it has 1 Si at 1.77 Å, 1 Se at 1.99 Å and 2 La at 2.63 to 2.71 Å, where Se had 1 Si at 2.29 Å and 3 La at 3.04 to 3.22 Å (of which 1 La is now 4.48 Å away), and lies 1.5 Å off the site, and one Se atom has moved 0.7 Å towards the defect's site.", "The following capture's numbers are only for information, and aren't settled, since the carrier is loosely trapped, and in GaN such a one's emission came out 0.8 eV too low. At a charge of 0 the defect can capture an electron from the conduction-band bottom, which frees 1.77 eV. The atoms then move, by 2.6 amu^½ Å in mass-weighted distance, and give 0.25 eV to phonons, so the emission peaks at 1.52 eV. Of that relaxation, 0.11 eV is the correction for the cell's size, mostly for the ions' polarisation beyond it. The motion and its forces are only those within the cell. By the forces that set off that motion, the phonons' mean energy is 20 meV, and so the Huang–Rhys factor is 13. That makes the band 0.17 eV wide at half its height in the cold, and 0.28 eV at 300 K. The two states' parabolas cross 2.3 eV up, which is the classical barrier to capture without light. Any error in HSE06's gap passes into these energies.", "Much of the conduction-band bottom lies on La, whose 4f levels r²SCAN+rVV10 misplaces, so the defect's levels are less sure than usual."]}, "run_times": {"this_property": ["Our DFT code, r²SCAN single point (24 atoms, 36 k-points): 43 s on 4 vCPUs (AMD EPYC).", "Our DFT code, r²SCAN single point (24 atoms, 96 k-points): 17 s on 16 vCPUs (AMD EPYC).", "Our DFT code, r²SCAN single point with band energies, 2 runs (24 atoms, 36 k-points): 35 s (bands at 37 k-points) and 36 s (bands at 27 k-points) on 16 vCPUs (AMD EPYC).", "Our DFT code, HSE06 single point with band energies (24 atoms, 36 k-points, bands at 3 k-points): 6.8 min on 32 vCPUs (AMD EPYC).", "Our DFT code, r²SCAN single point with band energies (24 atoms, 45 k-points, bands at 4 k-points): 44 s on 4 vCPUs (AMD EPYC).", "Our DFT code, r²SCAN DFPT Γ-point phonons, permittivity and Born charges with their ground state (24 atoms, 45 k-points, further k-points of its own for the field's response): 3.4 min on 16 vCPUs (AMD EPYC).", "pydefect, finite-size charge corrections, 18 runs: 2 to 4 s each on 4 vCPUs (AMD EPYC), summing to 48 s.", "Its runs, timed or not, include those on the perfect crystal, and any on an element, but not those behind its hull of competing phases."]}}